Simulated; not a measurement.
{"formula": "SiC", "crystal": "3C-SiC", "space_group": "F-43m", "property": "how much a point defect lowers the lattice thermal conductivity", "of": {"defect": "Co between the atoms", "charge": 1, "unpaired_electrons": 2, "masses_amu": {"Co": 58.9}, "1e20_per_cm3_as_percent_of_the_atoms": 0.1}, "series": ["Defects between the atoms in 3C-SiC, at a charge of +1, as scatterers of heat", "Co between the atoms in 3C-SiC, at each charge, as a scatterer of heat", "Co between the atoms in different crystals, at a charge of +1, as a scatterer of heat"], "method": {"programs": "VASP 6.6.1 for the forces, phono3py 4.13 for three-phonon scattering and the Boltzmann equation, FourPhonon 1.3 for four-phonon scattering, and our own scripts for the sum over the three lowest branches, isotope scattering (by Tamura's formula), relaxations, force constants and T-matrix", "steps": ["The defect's spin and starting structure were taken from a separate search of ours in VASP, among several structures.", "It was relaxed in r²SCAN in supercells of 64 and 216 sites, and from r²SCAN's structure in HSE06 and in PBEsol in 64, each at that method's own lattice constants, in a uniform background charge, with its spin held. Since one k-point can distort a defect in the small supercell, r²SCAN relaxed it there with 4 symmetric ones, and the force that one alone then leaves was taken out of the other two methods' first relaxations. Its distances and stretching constants are given for the large supercell in r²SCAN, and for the small one in the other two. ", "In each of those, force constants were calculated for the guest and its first neighbours, and for any far-moved or spin-bearing atoms and their neighbours, by moves of ±0.02 Å, with symmetry used for equivalent atoms. HSE06 and PBEsol take the change from the small supercell to the large one from r²SCAN. Further out, to about 8 Å, the change in the force constants comes from the defect's strain and the pure crystal's third-order constants.", "Each phonon's rate of scattering is the T-matrix's, which holds to all orders for one defect in an endless crystal (after Mingo and others, 2010). It's averaged over the defect's orientations, multiplied by the concentration, and added to the phonon's other rates. A rate that is given for a frequency is a weighted mean over the phonons within about 12% of it, each scaled to it as the fourth power (or within about 20% and as the square, for the pure crystal's). So near a sharp resonance it can be far from the rate at that very frequency. Mass and bonds interfere, so their separate parts don't add up to the whole. A resonance here is a frequency at which one scattering channel's phase shift rises through an odd multiple of π/2, where that channel scatters as strongly as it can. It may be sharp or very broad, and is counted only if the shift goes on by at least 0.1π before it falls back. The shifts are found with the crystal's spectrum smoothed over about 0.2% of its highest frequency, so a resonance that needs a sharper feature of that spectrum, such as a flat band's edge, isn't counted. In 200 tests on coarser grids of frequencies and wavevectors, 96% gave the same result within 3%. In the others the lowest resonance moved by up to 60%, or was found on only one grid.", "The pure crystal was relaxed in each method, at 0 K and with no thermal expansion. HSE06's was relaxed in r²SCAN with the hybrid's change in the forces and stress added, as found in a supercell of 64 atoms.", "Its harmonic force constants come from moving each atom by ±0.02 Å, in r²SCAN in a supercell of 216 atoms. HSE06's and PBEsol's are those, plus the method's own difference from r²SCAN in 64 atoms. Each supercell has one k-point, away from Γ, and a cutoff of 420 eV. The dipoles' long-range part has VASP's Born charges in PBEsol, and the electronic permittivity in r²SCAN from our DFT code. It's multiplied by 1.02 in HSE06 and 0.92 in PBEsol, as fitted to their distant force constants.", "Its third- and fourth-order constants were fitted to the forces in small, randomly shaken supercells, in r²SCAN and in PBEsol. HSE06 has no fit of its own. It takes r²SCAN's, with the third order multiplied by 1.02, the ratio of the two methods' cubic forces in one shaken supercell.", "The conductivity is the lattice's alone, with three-phonon, four-phonon and natural isotope scattering, and is a mean over directions unless one is named. Relaxation times were summed over a mesh of 29,791 wavevectors, except in the three lowest branches, which our own script summed over 6,000 distinct ones that crowd towards Γ. There the three- and four-phonon rates are interpolated, with the three-phonon ones near Γ calculated on meshes two and four times as fine. For longer waves than were calculated, both are taken to fall as the square of the frequency. What the full solution of the Boltzmann equation adds to the relaxation times' result was taken from a mesh of 9,261 wavevectors, and the tunnelling between branches was added."], "known_error": "This method missed our pass mark against measurements at 300 K. For 11 impurities that give few free carriers, r²SCAN's added thermal resistivity is typically off by a factor of 1.6, either way, where the mark was 1.5. The worst three are off by 2.5 to 3, and the conductivity itself typically by 22%. Of 21 pairs of their samples that differ clearly, 15 are in the right order. A twelfth impurity gave no result. No interstitial is in that check. It's much worse for dopants that give free carriers. For five in Si, 3C-SiC and GaN, the measured added resistivity is typically four times r²SCAN's, and can be far more, probably because the carriers' own scattering is left out. So these values aren't those of a crystal with that many free carriers. The change in the force constants is cut off beyond the nearest atoms, in every method alike. Against r²SCAN's own forces for a frozen sound wave, on ten dopants, that put the bonds' part of the scattering off by about 10% in the middle of the acoustic band, and by a typical factor of 1.5 (2.7 at worst) at the lowest frequencies tested, either way. Against published calculations of 12 defects, r²SCAN's added resistivity is within 40% for nine. For three shallow dopants it's about two to four times smaller than theirs, which we haven't explained."}, "results": {"r²SCAN": {"mean_conductivity_at_300_K_without_free_carriers_W_per_m_K": {"pure": 477, "1e17 per cm³": 474, "1e18 per cm³": 450, "1e19 per cm³": 354, "1e20 per cm³": 182, "1e21 per cm³": 58.8}, "defects_per_cm3_that_lower_it_by": {"a tenth": 2.1e+18, "half": 4.8e+19}, "with_1e20_defects_per_cm3": {"fall_at_300_K_percent": 62, "added_thermal_resistivity_at_300_K_m_K_per_kW": 3.4, "conductivity_at_300_K_with_part_of_the_scattering_W_per_m_K": {"the change of the bonds alone, as if the guest had no mass": 253}, "other_conductivities_W_per_m_K": {"at 200 K": {"pure": 921, "with_defects": 252}, "at 400 K": {"pure": 317, "with_defects": 146}, "at 600 K": {"pure": 190, "with_defects": 106}, "with boundaries that limit free paths to 20 nm, at 300 K": {"pure": 37.9, "with_defects": 28.8}, "with boundaries that limit free paths to 100 nm, at 300 K": {"pure": 115, "with_defects": 60.2}, "with boundaries that limit free paths to 1000 nm, at 300 K": {"pure": 282, "with_defects": 94.8}}, "below_which_half_of_the_heat_is_carried_by_relaxation_times_at_300_K": {"frequency_THz": {"pure": 5.7}, "free_path_nm": {"pure": 470}}, "mean_scattering_rates_of_phonons_at_300_K_per_ns": {"2 THz": {"by_the_defects": 0.64, "by_their_bonds_alone": 0.15, "in_the_pure_crystal": 1.9}, "3 THz": {"by_the_defects": 7.4, "by_their_bonds_alone": 0.92, "in_the_pure_crystal": 9.2}, "4 THz": {"by_the_defects": 230, "by_their_bonds_alone": 3.8, "in_the_pure_crystal": 8.1}, "6 THz": {"by_the_defects": 140, "by_their_bonds_alone": 43, "in_the_pure_crystal": 25}, "8 THz": {"by_the_defects": 76, "by_their_bonds_alone": 130, "in_the_pure_crystal": 28}, "12 THz": {"by_the_defects": 96, "by_their_bonds_alone": 100, "in_the_pure_crystal": 100}}}, "lowest_resonance": {"frequency_THz": 4.0}, "the_guest's_neighbours": [{"to": "1 C", "distance_Å": 1.82, "stretching_constant_eV_per_Å2": 15.5}, {"to": "3 C", "distance_Å": 2.03, "stretching_constant_eV_per_Å2": 10.1}, {"to": "3 Si", "distance_Å": 2.23, "stretching_constant_eV_per_Å2": 7.2}, {"to": "3 Si", "distance_Å": 2.37, "stretching_constant_eV_per_Å2": 3.4}], "principal_stiffnesses_against_moving_that_atom_alone_eV_per_Å2": {"Co": [16.0, 19.5, 19.5]}}, "HSE06": {"mean_conductivity_at_300_K_without_free_carriers_W_per_m_K": {"pure": 517, "1e17 per cm³": 513, "1e18 per cm³": 487, "1e19 per cm³": 380, "1e20 per cm³": 194, "1e21 per cm³": 63.3}, "defects_per_cm3_that_lower_it_by": {"a tenth": 2e+18, "half": 4.6e+19}, "with_1e20_defects_per_cm3": {"fall_at_300_K_percent": 62, "added_thermal_resistivity_at_300_K_m_K_per_kW": 3.2, "conductivity_at_300_K_with_part_of_the_scattering_W_per_m_K": {"the change of the bonds alone, as if the guest had no mass": 280}, "other_conductivities_W_per_m_K": {"at 200 K": {"pure": 986, "with_defects": 269}, "at 400 K": {"pure": 344, "with_defects": 156}, "at 600 K": {"pure": 207, "with_defects": 114}, "with boundaries that limit free paths to 20 nm, at 300 K": {"pure": 39.1, "with_defects": 29.9}, "with boundaries that limit free paths to 100 nm, at 300 K": {"pure": 121, "with_defects": 63.4}, "with boundaries that limit free paths to 1000 nm, at 300 K": {"pure": 305, "with_defects": 102}}, "below_which_half_of_the_heat_is_carried_by_relaxation_times_at_300_K": {"frequency_THz": {"pure": 5.8}, "free_path_nm": {"pure": 510}}, "mean_scattering_rates_of_phonons_at_300_K_per_ns": {"2 THz": {"by_the_defects": 0.57, "by_their_bonds_alone": 0.13, "in_the_pure_crystal": 1.9}, "3 THz": {"by_the_defects": 5.4, "by_their_bonds_alone": 0.75, "in_the_pure_crystal": 8.5}, "4 THz": {"by_the_defects": 90, "by_their_bonds_alone": 3.0, "in_the_pure_crystal": 7.4}, "6 THz": {"by_the_defects": 180, "by_their_bonds_alone": 31, "in_the_pure_crystal": 22}, "8 THz": {"by_the_defects": 80, "by_their_bonds_alone": 100, "in_the_pure_crystal": 28}, "12 THz": {"by_the_defects": 92, "by_their_bonds_alone": 99, "in_the_pure_crystal": 91}}}, "lowest_resonance": {"frequency_THz": 4.4}, "the_guest's_neighbours": [{"to": "1 C", "distance_Å": 1.81, "stretching_constant_eV_per_Å2": 16.2}, {"to": "3 C", "distance_Å": 2.02, "stretching_constant_eV_per_Å2": 10.7}, {"to": "3 Si", "distance_Å": 2.23, "stretching_constant_eV_per_Å2": 7.4}, {"to": "3 Si", "distance_Å": 2.36, "stretching_constant_eV_per_Å2": 3.7}], "principal_stiffnesses_against_moving_that_atom_alone_eV_per_Å2": {"Co": [17.8, 20.0, 20.0]}}, "PBEsol": {"mean_conductivity_at_300_K_without_free_carriers_W_per_m_K": {"pure": 463, "1e17 per cm³": 460, "1e18 per cm³": 438, "1e19 per cm³": 341, "1e20 per cm³": 175, "1e21 per cm³": 59.8}, "defects_per_cm3_that_lower_it_by": {"a tenth": 2.2e+18, "half": 4.6e+19}, "with_1e20_defects_per_cm3": {"fall_at_300_K_percent": 62, "added_thermal_resistivity_at_300_K_m_K_per_kW": 3.6, "conductivity_at_300_K_with_part_of_the_scattering_W_per_m_K": {"the change of the bonds alone, as if the guest had no mass": 266}, "other_conductivities_W_per_m_K": {"at 200 K": {"pure": 892, "with_defects": 250}, "at 400 K": {"pure": 306, "with_defects": 138}, "at 600 K": {"pure": 182, "with_defects": 99.6}, "with boundaries that limit free paths to 20 nm, at 300 K": {"pure": 37.5, "with_defects": 28.4}, "with boundaries that limit free paths to 100 nm, at 300 K": {"pure": 113, "with_defects": 58.7}, "with boundaries that limit free paths to 1000 nm, at 300 K": {"pure": 279, "with_defects": 93.3}}, "below_which_half_of_the_heat_is_carried_by_relaxation_times_at_300_K": {"frequency_THz": {"pure": 5.5}, "free_path_nm": {"pure": 510}}, "mean_scattering_rates_of_phonons_at_300_K_per_ns": {"2 THz": {"by_the_defects": 0.59, "by_their_bonds_alone": 0.1, "in_the_pure_crystal": 2.6}, "3 THz": {"by_the_defects": 5.6, "by_their_bonds_alone": 0.63, "in_the_pure_crystal": 8.7}, "4 THz": {"by_the_defects": 130, "by_their_bonds_alone": 2.4, "in_the_pure_crystal": 7.2}, "6 THz": {"by_the_defects": 150, "by_their_bonds_alone": 25, "in_the_pure_crystal": 25}, "8 THz": {"by_the_defects": 91, "by_their_bonds_alone": 110, "in_the_pure_crystal": 32}, "12 THz": {"by_the_defects": 87, "by_their_bonds_alone": 110, "in_the_pure_crystal": 100}}}, "lowest_resonance": {"frequency_THz": 4.2}, "the_guest's_neighbours": [{"to": "1 C", "distance_Å": 1.82, "stretching_constant_eV_per_Å2": 14.8}, {"to": "3 C", "distance_Å": 2.02, "stretching_constant_eV_per_Å2": 8.8}, {"to": "3 Si", "distance_Å": 2.23, "stretching_constant_eV_per_Å2": 7.3}, {"to": "3 Si", "distance_Å": 2.37, "stretching_constant_eV_per_Å2": 3.5}], "principal_stiffnesses_against_moving_that_atom_alone_eV_per_Å2": {"Co": [16.9, 17.8, 17.8]}}}, "agreement": "At 300 K, 1e20 of these defects per cm³ lower the mean conductivity by 62% in r²SCAN, 62% in HSE06 and 62% in PBEsol. So the methods agree closely on the added resistivity, whose largest value is 1.11 times the smallest. The lowest resonance is at 4.0 THz in r²SCAN, 4.4 THz in HSE06 and 4.2 THz in PBEsol.", "structure": {"host": {"cell_in_Å": {"r²SCAN": {"a": 4.354}, "HSE06": {"a": 4.344}, "PBEsol": {"a": 4.358}}, "sites_in_r²SCAN": [["Si", "4a", 0.0, 0.0, 0.0], ["C", "4c", 0.25, 0.25, 0.25]], "starting_structure": "a measured one from the Crystallography Open Database"}, "the_guest's_place_in_r²SCAN_as_fractions_of_the_cell": [0.977, 0.022, 0.523], "nearby_atoms_in_r²SCAN_in_Å_from_the_guest_with_x_along_a_and_y_in_the_plane_of_a_and_b": [["Co", 0.0, 0.0, 0.0], ["C", -1.05, 1.06, 1.05], ["C", 1.24, -1.23, 1.02], ["C", -1.02, -1.23, -1.24], ["C", 1.24, 1.03, -1.24], ["Si", 0.15, -0.14, 2.22], ["Si", -2.22, -0.14, -0.15], ["Si", 0.15, 2.23, -0.15], ["Si", 0.1, -2.36, -0.1], ["Si", 2.37, -0.1, -0.1], ["Si", 0.1, -0.1, -2.37]]}, "notes": {"on all the methods": ["These values are for this defect alone, spread at random, with no clusters or precipitates. The higher concentrations may be far more than the crystal can dissolve.", "A charged defect comes with free carriers or with other defects that balance its charge, and their own scattering is left out, as is any heat that carriers conduct. For a shallow dopant, the free carriers can scatter more than the dopant does.", "The charge's pull on the ions is included only within the supercell. In 16 tests in r²SCAN, carrying it on to 11 Å by Coulomb's law typically raised the added resistivity by about 10% (from −4 to +21%), so it's probably a little low here, unless other charges screen that pull. The rates at the lowest frequencies typically rose by half, and at most nearly threefold, while some others fell. In 56 more tests it moved the lowest resonance by over 10% in about a tenth, and at most by a factor of two.", "Scattering by the defect's spin, or by its hopping between equivalent distortions, is left out.", "Spin–orbit coupling is left out.", "In r²SCAN, the added resistivity at 1e20 per cm³ changes by 6% without the finest mesh of wavevectors, by relaxation times.", "In the small supercell, one k-point leaves a force of up to 0.14 eV/Å in r²SCAN on the structure that was relaxed with several. So the defect feels its periodic images strongly there, and the other methods' differences from r²SCAN are less sure.", "The pure crystal's own force constants and scattering rates were calculated once beforehand, in 93 core-hours, which the runs below leave out.", "VASP prints its BRMIX warning once in a charged cell's first, rough run, since that starts from neutral atoms' density. That one is harmless."], "on PBEsol": ["Force constants that should be equal differ from their mean by up to 1.07 eV/Å², or 4.3% of a host atom's stiffness, so they are rough.", "Its highest filled level lies only 0.39 eV below the lowest empty one of that spin. The force constants are sensitive to that gap, and phonons may also scatter by exciting the electrons, which is left out.", "Relaxed with one k-point, it left r²SCAN's structure. So it was relaxed again with 4 symmetric ones, from both structures. The lower result is used, or that from r²SCAN's if they lie within 3 meV. That structure lies within 0.01 Å of r²SCAN's."]}, "run_times": ["r²SCAN relaxation in VASP, 2 runs (65 to 217 atoms): 1,030 to 1,625 s each on 32 vCPUs (Intel Xeon).", "r²SCAN relaxation in VASP (65 atoms): 148 s on 16 vCPUs (Intel Xeon).", "r²SCAN force constants in VASP, 2 runs (65 atoms): 1,747 to 1,889 s each on 16 vCPUs (AMD EPYC).", "the change in the force constants, and the supercell's stability, 8 runs: 1 to 3 s each on 4 vCPUs (AMD EPYC, Intel Xeon).", "r²SCAN force constants in VASP, 5 runs (217 atoms): 2,153 to 3,473 s each on 32 vCPUs (AMD EPYC, Intel Xeon).", "the T-matrix, and the Boltzmann equation in phono3py, 3 runs: 280 to 393 s each on 16 vCPUs (AMD EPYC, Intel Xeon).", "the scattering's phase shifts, for any resonances, 3 runs: 54 to 79 s each on 16 vCPUs (AMD EPYC, Intel Xeon).", "HSE06 relaxation in VASP (65 atoms): 716 s on 16 vCPUs (AMD EPYC).", "HSE06 single point, with the orbitals' phases, in VASP (65 atoms): 369 s on 16 vCPUs (Intel Xeon).", "HSE06 force constants in VASP, 4 runs (65 atoms): 2,522 to 6,335 s each on 16 vCPUs (AMD EPYC).", "PBEsol relaxation in VASP, 4 runs (65 atoms): 45 to 563 s each on 16 vCPUs (AMD EPYC, Intel Xeon).", "PBEsol force constants in VASP, 3 runs (65 atoms): 542 to 1,018 s each on 16 vCPUs (AMD EPYC).", "PBEsol relaxation in VASP, 2 runs (65 atoms): 192 to 573 s each on 32 vCPUs (AMD EPYC)."]}